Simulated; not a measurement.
{"formula": "WSi2", "space_group": "I4/mmm", "property": "relaxed structure and ground state", "method": {"name": "HSEsol", "program": "dft", "in_general": "The crystal is relaxed with density functional theory in a plane-wave PAW code, using HSEsol, a hybrid of PBEsol with a quarter of exact exchange at short range, with spin. DFT starts from a learned potential's guess (PET-MAD or PET-OMat) where that lies near the starting structure, and from the starting structure too where the guess goes far. A few collinear magnetic orders are tried wherever a moment survives, and the relaxation keeps the starting symmetry unless such an order lowers it. All this is at 0 K, for perfectly ordered crystals, without zero-point energy, spin–orbit coupling, a Hubbard U or long-range dispersion forces. Here r²SCAN relaxes each crystal first and searches its magnetic orders. HSEsol then relaxes it again on a coarser k-mesh, and its energy is corrected to the usual mesh by the change that r²SCAN shows between the two. In HSE06, where we tested it, that leaves an error of about 2 meV per atom in an insulator, and up to 20 in a metal. Where both functionals give a crystal no moments and a gap of over 0.15 eV, and r²SCAN shows that the coarser mesh displaces its structure, that is corrected in the same way.", "caveats": ["HSEsol keeps HSE06's screening length, which HSE06's authors chose partly by its agreement with 13 solids' measured band gaps."]}, "notes": ["HSEsol began from r²SCAN's result, and ran on a coarser k-mesh. Its energy is corrected to the usual mesh by the change that r²SCAN shows between the two, which in a metal leaves it uncertain by 5 to 20 meV per atom."], "values": {"volume_Å3_per_atom": 13.17, "density_g_per_cm3": 10.09, "formation_energy_eV_per_atom": -0.434, "band_gap_eV": 0.0, "magnetic_order": "none"}, "structure": {"cell": {"a": 3.189, "c": 7.768}, "sites": [["W", "2a", 0, 0, 0], ["Si", "4e", 0, 0, 0.3351]], "relaxed_in": "HSEsol", "starting_structure": "a measured one from the Crystallography Open Database", "before_relaxation": {"space_group": "I4/mmm", "cell": {"a": 3.214, "c": 7.83}, "sites": [["W", "2a", 0, 0, 0], ["Si", "4e", 0, 0, 0.3347]]}}, "measured": ["Measured at an unlisted temperature: a = 3.214 Å and c = 7.830 Å (Materials Research Society Symposia Proceedings 646 N4.3.1, 2001; COD 1532195). The relaxed volume is 2.3% smaller. In the measured cell, the relaxed fractional coordinates put every atom within 0.01 Å of its measured place."], "notes_on_the_results": {"notes": ["Relaxed WSi₂: space group I4/mmm, 3 atoms in the primitive cell, 13.17 Å³ per atom, 10.09 g/cm³", "Neighbours: W has 10 Si (8 at 2.59 and 2 at 2.60 Å) and 4 W at 3.19 Å. Si has 5 Si (1 at 2.56 and 4 at 2.61 Å) and 5 W (4 at 2.59 and 1 at 2.60 Å).", "Formation energy: −0.434 eV per atom, from bcc W (space group Im-3m) and Si (space group Fd-3m).", "Magnetism: no moments. No lower state with moments came from a search in r²SCAN, or from a start with high spins in HSEsol.", "r²SCAN had relaxed the crystal to 13.42 Å³ per atom.", "Band gap (HSEsol): none, so it is a metal."]}, "run_times": {"this_calculation": ["r²SCAN single point, 6 runs (3 atoms): from 7 s (200 k-points, spin-polarised) to 16 s (5,400 k-points) on 4 vCPUs (Intel Xeon), summing to 57 s.", "r²SCAN relaxation (3 atoms, 972 k-points, 5 steps): 12 s on 4 vCPUs (Intel Xeon).", "r²SCAN relaxation (3 atoms, 5,400 k-points, 5 steps): 5 s on 16 vCPUs (Intel Xeon).", "HSEsol single point, 3 runs (3 atoms, 512 k-points): from 12 s to 14 min (spin-polarised) on 16 vCPUs, summing to 25 min.", "HSEsol relaxation (3 atoms, 512 k-points, 5 steps): 16 min on 16 vCPUs (Intel Xeon).", "Together these used 11 vCPU-hours."]}}